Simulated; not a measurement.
{"formula": "CuAl", "space_group": "C2/m", "property": "dilute substitutional solute", "of": {"solute": "Se"}, "method": {"name": "r²SCAN supercell, relaxed in a fixed cell and corrected for its strain", "program": "dft", "known_error": "In pure non-magnetic metals, plain r²SCAN missed 22 measured heats of solution by 0.13 eV on average and up to 0.5, 32 changes of volume by 0.6 Å³ and up to 3.8, with transition metals' the worst, and 18 bindings with a vacancy by 0.07 eV and up to 0.2, and all three heats at saturation were 0.3 to 0.7 eV too high; no compound was checked."}, "notes": ["One atom of Se took the place of one of Al or Cu in a supercell of 80 atoms that repeats every 10.6 Å, and the atoms were relaxed in the fixed cell. Each of six unlike sites was calculated.", "An element's sites are numbered in the order in which the structure lists them."], "structure": {"cell": {"a": 11.989, "b": 4.064, "c": 6.859, "beta": 124.98}, "sites": [["Cu", "2a", 0, 0, 0], ["Cu", "4i", 0.1088, 0, 0.4455], ["Cu", "4i", 0.2579, 0, 0.2753], ["Al", "2d", 0, 0.5, 0.5], ["Al", "4i", 0.1557, 0, 0.8499], ["Al", "4i", 0.3773, 0, 0.7591]], "relaxed_in": "r²SCAN", "starting_structure": "a measured one from the Crystallography Open Database"}, "values": {"replaces": "Al", "site": ["Al", "4i", 0.1557, 0, 0.8499], "heat_of_solution_from_its_element_eV": 1.31, "chemical_potential_of_the_replaced_atom_for_that_heat_from_its_element_eV": -0.26, "heat_of_solution_at_saturation_eV": 2.82, "change_of_volume_Å3_per_solute_atom": 6.8}, "ground_state": {"method": "r²SCAN", "program": "dft", "energy_above_hull_meV_per_atom": 0, "magnetic_order": "none"}, "notes_on_the_results": {"notes": ["Its heat of solution on Al2 is 1.31 eV, counted from trigonal Se (space group P3_121). That is for the growth of the host that favours the solute most, with a chemical potential, counted from the element at 0 K, of −0.26 eV for Al, in equilibrium with solid Cu₉Al₄ from the Materials Project. The heat would be 1.44 eV on Al1, 1.55 eV on Al3, 1.96 eV on Cu3, 2.10 eV on Cu2 and 2.25 eV on Cu1, in the growth that favours each. So those differences needn't be site preferences. The Se prefers the site of Al2 to that of Cu3 by 0.75 eV where the host is grown poorest in Al, and the site of Al2 to that of Cu3 by 0.55 eV where it is poorest in Cu. At saturation the heat on Al2 is 2.82 eV, with chemical potentials, counted from the elements at 0 K, of −1.50 eV for Se and −0.26 eV for Al, in equilibrium with solid Cu₉Al₄ from the Materials Project and solid Al₂Se₃ from the Materials Project. The higher the heat at saturation, the less dissolves.", "With the Se on Al2, relaxing moves the nearest atoms: 6 Cu by 0.08 Å outwards on average; 4 Al by 0.06 Å outwards on average. The Se ends 0.16 Å off the site, and as nearest neighbours has 6 Cu at 2.47 to 2.85 Å and 4 Al at 2.83 to 3.01 Å. By the cell's stress and the host's bulk modulus, each atom of Se would swell the crystal by 6.8 Å³, or 50% of a mean atom's volume. For the fixed cell's strain, 0.01 eV has been taken off its energy there. This state has no moments, and no run started with one on the solute.", "On Al1 the Se would change the volume by +7.0 Å³, and has 6 Cu at 2.45 to 2.65 Å and 4 Al at 2.92 Å. On Al3 it would change the volume by +8.0 Å³, and has 8 Cu at 2.45 to 3.16 Å and 2 Al at 2.66 to 2.70 Å. On Cu3 it would change the volume by +14.8 Å³, ends 0.53 Å off the site, and has 4 Al at 2.32 to 2.69 Å and 1 Cu at 2.58 Å. On Cu2 it would change the volume by +15.3 Å³, ends 0.85 Å off the site, and has 1 Cu at 2.33 Å and 5 Al at 2.39 to 2.65 Å.", "No site between the atoms was calculated. Each cell was relaxed again after the Se had been pushed 0.3 Å off its place, so that no symmetry could hold it. That gained no more than 0.02 eV. A lower form may still have been missed. Zero-point motion and the entropy of vibrations are left out."]}, "run_times": {"this_property": ["Choice of a supercell: 3 s on 16 vCPUs (AMD EPYC).", "r²SCAN single point (10 atoms, 1,176 k-points): 2.4 min on 4 vCPUs (Intel Xeon 6975P-C).", "r²SCAN single point, 14 runs: from 34 s (10 atoms, 1,176 k-points) to 5.2 min (80 atoms, 147 k-points) on 16 vCPUs (AMD EPYC), summing to 36 min.", "r²SCAN relaxation in a fixed cell, 18 runs (80 atoms, 16 k-points): from 43 s (4 steps) to 3.0 min (5 steps) on 16 vCPUs (AMD EPYC), summing to 28 min.", "Together these used 17 vCPU-hours.", "Its runs, timed or not, include those on the perfect crystal, but not any shared ones behind its elements' energies and its competing phases."]}}